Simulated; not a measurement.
{"formula": "Cu2FeSnSe4", "space_group": "I-42m", "property": "lattice thermal conductivity", "of": {"temperature_K": 300}, "method": {"name": "the phonons' Boltzmann equation with three-phonon, four-phonon and isotope scattering but none by spins, and wave-like tunnelling between branches, on forces from r²SCAN", "program": "The DFT code, phono3py 4.13 and FourPhonon 1.3, with our own scripts for the force constants", "known_error": "In our test of r²SCAN near 300 K on 44 crystals that are bonded in three dimensions, it lay typically 13% above single crystals' measured values and 50% above polycrystals', and one in ten was off by a factor of 2. None of those was a metal or a magnet, or held hydrogen."}, "notes": ["The crystal is taken as perfectly ordered, and any mixing of its elements on one kind of site, as in a solid solution, would usually lower the conductivity, and greatly if their masses differ widely.", "The conductivity is a mean over directions, for the perfect lattice as it is at 0 K, whether or not that survives to this temperature.", "The strongest bonds set the cubic forces' share, which says little of a loosely held atom.", "The carriers' medians are weighted by the heat that each mode carries, and that of the free path needn't be the product of the other two. These medians follow whichever modes still carry the heat, so more scattering can raise them.", "Branches are counted from the lowest at each wavevector.", "The phonons' mesh has 1,210 wavevectors, and a listed mode's share of the heat is that of all its equivalent wavevectors together. The modes nearest Γ also stand for the longer waves that the mesh misses, so their shares, and those of the lowest frequencies, depend on the mesh. The four-phonon rates are sampled at random, so the lifetime and share of a mode that is scattered mostly that way can be far off.", "Tunnelling between branches is in the conductivity, and is left out of the shares of the heat and of the medians.", "The grains' walls are taken to scatter every phonon. The values by axis within one grain have the bulk crystal's tunnelling.", "The heat capacity and the diffusivity too are the vibrations' alone.", "Wavevectors q are in the reciprocal axes of the conventional cell.", "The values leave out spin–orbit coupling.", "The remaining notes are on the crystal's structure and ground state.", "r²SCAN can choose the wrong magnetic order, or give one to a crystal that really has none."], "caution": "Some of these results are doubtful; see the notes after them.", "structure": {"cell": {"a": 5.731, "c": 11.198}, "sites": [["Cu", "4d", 0, 0.5, 0.25], ["Fe", "2a", 0, 0, 0], ["Sn", "2b", 0, 0, 0.5], ["Se", "8i", 0.238, 0.238, 0.1334]], "relaxed_in": "r²SCAN", "starting_structure": "a calculated one from the Materials Project"}, "values": {"conductivity_W_per_m_K": 6.5, "conductivity_by_axis_W_per_m_K": {"a": 6.6, "b": 6.6, "c": 6.2}, "isotopically_pure_conductivity_W_per_m_K": 6.6, "conductivity_in_100_nm_grains_W_per_m_K": 2.8, "conductivity_by_axis_within_one_100_nm_grain_W_per_m_K": {"a": 3.0, "b": 3.0, "c": 2.5}, "frequency_below_which_heat_is_carried_in_100_nm_grains_cm-1": {"50%": 45, "90%": 94}, "percent_of_heat_by_the_lowest_three_branches_in_100_nm_grains": 67, "lattice_thermal_diffusivity_mm2_per_s": 3.8, "isochoric_heat_capacity_MJ_per_m3_K": 1.72, "heat_carriers": {"median_free_path_nm": 180, "median_speed_km_per_s": 2.1, "median_lifetime_ps": 85, "percent_of_heat_capacity_that_carries_half_the_heat": 0.53}, "frequency_below_which_heat_is_carried_cm-1": {"50%": 30, "90%": 71}, "percent_of_heat_by_frequency_cm-1": {"0 to 20": 24, "20 to 30": 25, "30 to 40": 19, "40 to 50": 12, "50 to 60": 6, "60 to 70": 4, "70 to 80": 3, "80 to 90": 2, "90 to 100": 2, "over 100": 3}, "percent_of_heat_by_branch": {"1": 33, "2": 29, "3": 23, "4": 1, "5": 2, "6": 2, "7 to 24": 10}, "modes_that_carry_the_most_heat": [{"branch": 3, "at": "q = (1/11, 0, 0)", "equivalent_wavevectors": 4, "frequency_cm-1": 21, "speed_km_per_s": 3.9, "lifetime_ps": 180, "percent_of_heat": 5.6}, {"branch": 3, "at": "q = (1/11, 0, 1/5)", "equivalent_wavevectors": 8, "frequency_cm-1": 33, "speed_km_per_s": 4.0, "lifetime_ps": 73, "percent_of_heat": 4.4}, {"branch": 2, "at": "q = (1/11, 0, 1/5)", "equivalent_wavevectors": 8, "frequency_cm-1": 19, "speed_km_per_s": 2.4, "lifetime_ps": 170, "percent_of_heat": 3.6}, {"branch": 1, "at": "q = (1/11, 0, 1/5)", "equivalent_wavevectors": 8, "frequency_cm-1": 13, "speed_km_per_s": 1.6, "lifetime_ps": 340, "percent_of_heat": 3.5}, {"branch": 1, "at": "q = (1/11, 0, 0)", "equivalent_wavevectors": 4, "frequency_cm-1": 13, "speed_km_per_s": 2.3, "lifetime_ps": 310, "percent_of_heat": 3.4}, {"branch": 2, "at": "q = (1/11, 0, 0)", "equivalent_wavevectors": 4, "frequency_cm-1": 13, "speed_km_per_s": 2.5, "lifetime_ps": 230, "percent_of_heat": 2.8}, {"branch": 3, "at": "q = (1/11, 1/11, 0)", "equivalent_wavevectors": 4, "frequency_cm-1": 32, "speed_km_per_s": 4.2, "lifetime_ps": 91, "percent_of_heat": 2.8}, {"branch": 2, "at": "q = (1/11, 1/11, 1/5)", "equivalent_wavevectors": 8, "frequency_cm-1": 18, "speed_km_per_s": 1.8, "lifetime_ps": 220, "percent_of_heat": 2.4}], "heat_capacity_weighted_anharmonic_linewidth_percent_of_frequency": 2.2, "cubic_forces_at_classical_thermal_displacements_percent_of_harmonic": 23, "four_phonon_percent_of_heat_carrying_phonons_scattering": 16, "tunnelling_percent_of_conductivity": 2}, "ground_state": {"method": "r²SCAN", "program": "dft", "energy_above_hull_meV_per_atom": 28, "magnetic_order": "antiferromagnetic"}, "notes_on_the_results": {"notes": ["The force constants were fitted to the forces in 68 randomly displaced supercells, without the long-range forces of Born charges, which couldn't be calculated.", "The forces are those of the antiferromagnetic state that was calculated, at 0 K. Its spins then have less symmetry than the crystal, so the fit averages the force constants over their domains, and misses the harmonic forces by 1.0%. Heat that the spins carry is left out, and so is their scattering of phonons. That scattering would lower the lattice's part, above all where the spins are disordered. In our test at 300 K, MnF₂, MnO and MnTe, and NiO and Fe₂O₃ with a U, came out at 0.7 to 1.4 times their measured conductivities, but Cr₂O₃ at 3.4 times.", "The conductivity would be 20% higher without four-phonon scattering, and 1% lower in the relaxation-time approximation.", "Our own correction for the longest sound waves, which phono3py's mesh samples poorly, gives 15% of the conductivity.", "Tunnelling isn't calculated again for the mean values without four-phonon scattering, with one isotope of each element and in grains, but is held at 0.11 W/(m K).", "By the fitted force constants, the lowest optical mode at Γ is 64 cm⁻¹, moving the atoms mostly perpendicular to c, with 39% of its kinetic energy on Se, 34% on Cu and 19% on Sn; and the lowest mode of the waves that double the cell, at q = (1/2, 1/2, 0), is 46 cm⁻¹, moving the atoms mostly perpendicular to c, with 45% of its kinetic energy on Se, 38% on Sn and 17% on Fe.", "A separate calculation of its harmonic spectrum, by frozen waves, found no imaginary mode at its own wavevectors.", "The remaining notes are on the crystal's structure and ground state.", "Without a U, the gap in r²SCAN of a compound with moments on an open d shell can be several times too narrow."]}, "run_times": {"this_property": ["Drawing of randomly displaced supercells: 1 s on 4 vCPUs (Intel Xeon).", "r²SCAN single point, 72 runs (spin-polarised): from 91 s (48 atoms, 18 k-points) to 7.2 min (80 atoms, 36 k-points) on 16 vCPUs (AMD EPYC), summing to 3.9 h.", "PBEsol+U single point, 4 runs (16 atoms, spin-polarised): from 16 s (16 k-points, light settings) to 45 s (36 k-points) on 4 vCPUs (AMD EPYC), summing to 2.0 min.", "PBEsol+U single point (16 atoms, 288 k-points, spin-polarised): 52 s on 16 vCPUs (AMD EPYC).", "PBEsol+U search for the lowest filling of the orbitals, 2 runs (16 atoms, 8 k-points, spin-polarised, light settings): 10 to 93 s each on 4 vCPUs (AMD EPYC).", "PBEsol+U relaxation (16 atoms, 128 k-points, spin-polarised, 5 steps): 49 s on 16 vCPUs (AMD EPYC).", "PBEsol+U single point with band energies, 2 runs (16 atoms, 288 k-points, spin-polarised): 42 s (bands at 4 k-points) and 81 s (bands at 108 k-points) on 16 vCPUs (AMD EPYC).", "phono3py and FourPhonon, phonon Boltzmann transport with three-phonon scattering and randomly sampled four-phonon processes, after a fit of force constants to given forces (8 atoms, 1,210 three-phonon q-points): 2.2 min on 16 vCPUs (Intel Xeon).", "Together these used 65 vCPU-hours."]}}